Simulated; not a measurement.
{"formula": "AgAl3(BO3)4", "space_group": "R32", "property": "magnetocrystalline anisotropy and orbital moments", "method": {"name": "r²SCAN with spin–orbit coupling, by second variation with a local stand-in for r²SCAN's exchange–correlation kernel in the spins' response", "program": "dft", "known_error": "On 20 ferromagnetic metals in our tests, given their measured structures and orders, it had the measured easy direction for 15 and the anisotropy constant within a factor of two for 10, but another order can reverse its sign."}, "notes": ["These values belong to the calculated collinear order, which may well not be the real one, and another order would have others.", "The finest k-mesh has 2,016 points, with 105 empty bands and a smearing of 0.1 eV.", "An element's sites are numbered as they come in the structure.", "The remaining notes are on the crystal's structure and ground state.", "Without a U, r²SCAN can turn an insulating oxide or halide with moments into a metal.", "r²SCAN can give a metal moments that are too large, or that the real one lacks, and can choose the wrong order."], "structure": {"cell": {"a": 9.288, "c": 7.173}, "sites": [["Ag", "3a", 0, 0, 0], ["Al", "9d", 0.5588, 0, 0], ["B", "3b", 0, 0, 0.5], ["B", "9e", 0.445, 0, 0.5], ["O", "9e", 0.5918, 0, 0.5], ["O", "9e", 0.8517, 0, 0.5], ["O", "18f", 0.0352, 0.2222, 0.1865]], "relaxed_in": "r²SCAN", "starting_structure": "a calculated one from the Alexandria database"}, "values": {"anisotropy_constant_MJ_per_m3": null}, "ground_state": {"method": "r²SCAN", "program": "dft", "energy_above_hull_meV_per_atom": 59, "magnetic_order": "ferromagnetic"}, "notes_on_the_results": {"notes": ["None of the figures below is given as a value, since it is an oxide or a halide that comes out as a metal, which is often false and then spoils the anisotropy.", "Spin–orbit coupling is added to the collinear state by second variation. In r²SCAN the spin moments within atomic spheres are Ag 0.55, O3 0.15 μB. The net spin moment gives μ₀M = 0.13 T.", "The spins come out lying in the plane at right angles to c. Along c they cost 0.67 meV per magnetic atom more, so K = −0.60 MJ/m³, to within about 0.02 from the k-points and their smearing. The order has less symmetry than the crystal, and these directions are for one of its domains.", "Orbital moments within atomic spheres, in second variation, with the spins along c and then along [110], and positive where parallel to the atom's spin: Ag 0.089 and 0.130 μB."]}, "run_times": {"this_property": ["r²SCAN single point with force-theorem magnetic anisotropy, 2 runs (20 atoms, 252 k-points, spin-polarised): 1.7 min and 6.3 min (2,016-point k-mesh for the non-self-consistent bands) on 16 vCPUs (AMD EPYC).", "pymatgen, Ewald sums of magnetic dipoles: 1 s on 4 vCPUs (AMD EPYC).", "Together these used 2.1 vCPU-hours."]}}